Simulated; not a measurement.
{"series": "C on Ge in Si₃Ge", "what_changes": "the dopant's concentration, and with it the shape of its ordered array", "about": "These values are gathered from the members' own records, and the series may have further members that aren't given here. A pair of members is compared in the methods that have both. The methods disagree on it if two put it in opposite orders, each by more than any stated margin, and it's otherwise too close to tell if one is within that margin. Signs are counted likewise. A percentage is null where the mean size is within the margin. Agreement between methods doesn't show that they're right.", "quantities": [{"quantity": "free electrons for each dopant, with holes negative", "methods_and_checks": ["Plane-wave PAW calculations in VASP 6.6.1 (our patched build) of ordered supercells with the undoped lattice, on r²SCAN's structures (with rVV10 in a layered host), with no spin–orbit coupling. Our own script unfolds their bands onto the host's."], "members": [{"member": "1.56% of the Ge sites (1.9×10²⁰ cm⁻³)", "r²SCAN": 0.0, "TASK": 0.0, "LAK": 0.0}, {"member": "2.08% of the Ge sites (2.5×10²⁰ cm⁻³)", "r²SCAN": 0.0, "TASK": 0.0, "LAK": 0.0}, {"member": "3.12% of the Ge sites (3.8×10²⁰ cm⁻³)", "r²SCAN": 0.0, "TASK": 0.0, "LAK": 0.0}, {"member": "6.25% of the Ge sites (7.5×10²⁰ cm⁻³)", "HSE06": 0.0, "r²SCAN": 0.0, "TASK": 0.0, "LAK": 0.0}, {"member": "12.5% of the Ge sites (1.5×10²¹ cm⁻³)", "HSE06": 0.0, "r²SCAN": 0.0, "TASK": 0.0, "LAK": 0.0}], "agreement": {"margin": 0.15, "all methods": {"on_each_member's_sign": {"agree": 0, "disagree": 0, "too_close_to_tell": 5}, "on_each_pair's_order": {"agree": 0, "disagree": 0, "too_close_to_tell": 10}}, "TASK against r²SCAN": {"on_each_member's_sign": {"agree": 0, "disagree": 0, "too_close_to_tell": 5}, "on_each_pair's_order": {"agree": 0, "disagree": 0, "too_close_to_tell": 10}, "mean_difference": 0.0, "mean_absolute_difference_as_percent_of_the_mean_size": null, "mean_absolute_difference_in_changes_between_members_as_percent_of_their_mean_size": null}, "LAK against r²SCAN": {"on_each_member's_sign": {"agree": 0, "disagree": 0, "too_close_to_tell": 5}, "on_each_pair's_order": {"agree": 0, "disagree": 0, "too_close_to_tell": 10}, "mean_difference": 0.0, "mean_absolute_difference_as_percent_of_the_mean_size": null, "mean_absolute_difference_in_changes_between_members_as_percent_of_their_mean_size": null}, "HSE06 against r²SCAN": {"on_each_member's_sign": {"agree": 0, "disagree": 0, "too_close_to_tell": 2}, "on_each_pair's_order": {"agree": 0, "disagree": 0, "too_close_to_tell": 1}, "mean_difference": 0.0, "mean_absolute_difference_as_percent_of_the_mean_size": null, "mean_absolute_difference_in_changes_between_members_as_percent_of_their_mean_size": null}}}, {"quantity": "the gap between the cell's own filled and empty bands, at the undoped lattice, in eV", "methods_and_checks": ["Plane-wave PAW calculations in VASP 6.6.1 (our patched build) of ordered supercells with the undoped lattice, on r²SCAN's structures (with rVV10 in a layered host), with no spin–orbit coupling. Our own script unfolds their bands onto the host's. It's over the k-points that were run, and counts the dopant's own bands. It's negative where they overlap, and isn't given where the carriers are clearly free or a band is partly filled."], "members": [{"member": "1.56% of the Ge sites (1.9×10²⁰ cm⁻³)", "r²SCAN": 0.558, "TASK": 0.762, "LAK": 0.932}, {"member": "2.08% of the Ge sites (2.5×10²⁰ cm⁻³)", "r²SCAN": 0.558, "TASK": 0.763, "LAK": 0.932}, {"member": "3.12% of the Ge sites (3.8×10²⁰ cm⁻³)", "r²SCAN": 0.54, "TASK": 0.749, "LAK": 0.907}, {"member": "6.25% of the Ge sites (7.5×10²⁰ cm⁻³)", "HSE06": 0.94, "r²SCAN": 0.586, "TASK": 0.792, "LAK": 0.955}, {"member": "12.5% of the Ge sites (1.5×10²¹ cm⁻³)", "HSE06": 0.916, "r²SCAN": 0.559, "TASK": 0.772, "LAK": 0.922}], "agreement": {"margin": 0.01, "all methods": {"on_each_member's_sign": {"agree": 5, "disagree": 0}, "on_each_pair's_order": {"agree": 7, "disagree": 0, "too_close_to_tell": 3}}, "TASK against r²SCAN": {"on_each_member's_sign": {"agree": 5, "disagree": 0}, "on_each_pair's_order": {"agree": 7, "disagree": 0, "too_close_to_tell": 3}, "mean_difference": 0.207, "mean_absolute_difference_as_percent_of_the_mean_size": 37.0, "mean_absolute_difference_in_changes_between_members_as_percent_of_their_mean_size": 23.7}, "LAK against r²SCAN": {"on_each_member's_sign": {"agree": 5, "disagree": 0}, "on_each_pair's_order": {"agree": 7, "disagree": 0, "too_close_to_tell": 3}, "mean_difference": 0.369, "mean_absolute_difference_as_percent_of_the_mean_size": 65.9, "mean_absolute_difference_in_changes_between_members_as_percent_of_their_mean_size": 31.2}, "HSE06 against r²SCAN": {"on_each_member's_sign": {"agree": 2, "disagree": 0}, "on_each_pair's_order": {"agree": 1, "disagree": 0}, "mean_difference": 0.355, "mean_absolute_difference_as_percent_of_the_mean_size": 62.1, "mean_absolute_difference_in_changes_between_members_as_percent_of_their_mean_size": 11.1}}}, {"quantity": "the change in the gap between the host's band edges, at the undoped lattice, in eV", "methods_and_checks": ["Plane-wave PAW calculations in VASP 6.6.1 (our patched build) of ordered supercells with the undoped lattice, on r²SCAN's structures (with rVV10 in a layered host), with no spin–orbit coupling. Our own script unfolds their bands onto the host's. None of these functionals has the carriers' dynamical screening, which narrows a real doped crystal's gap, and only the hybrid has part of their exchange. The gap's narrowing by carriers missed our check: for Si in β-Ga₂O₃ and Zn in GaAs, HSE06 gave only about 12% of that inferred from measurements, and the meta-GGAs about 5%. For 11 isovalent dopants in tetrahedral hosts and In₂O₃, HSE06's change of gap, with the lattice free, always had the measured sign, and a median error of 0.02 eV, or 18% (15 to 34% in the meta-GGAs). It missed our check on the differences between one host's dopants. The array's shape matters. For 147 dopants in two shapes of cell, scaled to one concentration, r²SCAN's change of gap differed by a median of 0.012 eV (28% of it), and for one in ten by over 0.04 eV, or more than its own size. The edges are the host's own, at Γ and at M, and each is the mean of any states that the dopant splits, at one k-point of the cell. Its own states, a split-off one or another valley may lie further into the gap."], "members": [{"member": "1.56% of the Ge sites (1.9×10²⁰ cm⁻³)", "r²SCAN": 0.005, "TASK": 0.006, "LAK": 0.003}, {"member": "2.08% of the Ge sites (2.5×10²⁰ cm⁻³)", "r²SCAN": 0.006, "TASK": 0.006, "LAK": 0.003}, {"member": "3.12% of the Ge sites (3.8×10²⁰ cm⁻³)", "r²SCAN": -0.012, "TASK": -0.008, "LAK": -0.021}, {"member": "6.25% of the Ge sites (7.5×10²⁰ cm⁻³)", "HSE06": 0.032, "r²SCAN": 0.033, "TASK": 0.035, "LAK": 0.026}, {"member": "12.5% of the Ge sites (1.5×10²¹ cm⁻³)", "HSE06": 0.011, "r²SCAN": 0.006, "TASK": 0.016, "LAK": -0.007}], "agreement": {"margin": 0.01, "all methods": {"on_each_member's_sign": {"agree": 1, "disagree": 0, "too_close_to_tell": 4}, "on_each_pair's_order": {"agree": 7, "disagree": 0, "too_close_to_tell": 3}}, "TASK against r²SCAN": {"on_each_member's_sign": {"agree": 1, "disagree": 0, "too_close_to_tell": 4}, "on_each_pair's_order": {"agree": 7, "disagree": 0, "too_close_to_tell": 3}, "mean_difference": 0.0034, "mean_absolute_difference_as_percent_of_the_mean_size": 27.4, "mean_absolute_difference_in_changes_between_members_as_percent_of_their_mean_size": 25.3}, "LAK against r²SCAN": {"on_each_member's_sign": {"agree": 2, "disagree": 0, "too_close_to_tell": 3}, "on_each_pair's_order": {"agree": 7, "disagree": 0, "too_close_to_tell": 3}, "mean_difference": -0.0068, "mean_absolute_difference_as_percent_of_the_mean_size": 54.8, "mean_absolute_difference_in_changes_between_members_as_percent_of_their_mean_size": 30.8}, "HSE06 against r²SCAN": {"on_each_member's_sign": {"agree": 1, "disagree": 0, "too_close_to_tell": 1}, "on_each_pair's_order": {"agree": 1, "disagree": 0}, "mean_difference": 0.002, "mean_absolute_difference_as_percent_of_the_mean_size": 15.4, "mean_absolute_difference_in_changes_between_members_as_percent_of_their_mean_size": 22.2}}}, {"quantity": "the change in the gap once the lattice is free, in eV", "methods_and_checks": ["Plane-wave PAW calculations in VASP 6.6.1 (our patched build) of ordered supercells with the undoped lattice, on r²SCAN's structures (with rVV10 in a layered host), with no spin–orbit coupling. Our own script unfolds their bands onto the host's. None of these functionals has the carriers' dynamical screening, which narrows a real doped crystal's gap, and only the hybrid has part of their exchange. The gap's narrowing by carriers missed our check: for Si in β-Ga₂O₃ and Zn in GaAs, HSE06 gave only about 12% of that inferred from measurements, and the meta-GGAs about 5%. For 11 isovalent dopants in tetrahedral hosts and In₂O₃, HSE06's change of gap, with the lattice free, always had the measured sign, and a median error of 0.02 eV, or 18% (15 to 34% in the meta-GGAs). It missed our check on the differences between one host's dopants. The array's shape matters. For 147 dopants in two shapes of cell, scaled to one concentration, r²SCAN's change of gap differed by a median of 0.012 eV (28% of it), and for one in ten by over 0.04 eV, or more than its own size. The edges are the host's own, at Γ and at M, and each is the mean of any states that the dopant splits, at one k-point of the cell. Its own states, a split-off one or another valley may lie further into the gap. To that is added the undoped host's change of gap, in r²SCAN, under the strain that would free the doped cell."], "members": [{"member": "1.56% of the Ge sites (1.9×10²⁰ cm⁻³)", "r²SCAN": -0.005, "TASK": -0.005, "LAK": -0.007}, {"member": "2.08% of the Ge sites (2.5×10²⁰ cm⁻³)", "r²SCAN": -0.007, "TASK": -0.007, "LAK": -0.01}, {"member": "3.12% of the Ge sites (3.8×10²⁰ cm⁻³)", "r²SCAN": -0.032, "TASK": -0.027, "LAK": -0.04}, {"member": "6.25% of the Ge sites (7.5×10²⁰ cm⁻³)", "HSE06": -0.005, "r²SCAN": -0.005, "TASK": -0.002, "LAK": -0.011}, {"member": "12.5% of the Ge sites (1.5×10²¹ cm⁻³)", "HSE06": -0.066, "r²SCAN": -0.071, "TASK": -0.061, "LAK": -0.083}], "agreement": {"margin": 0.01, "all methods": {"on_each_member's_sign": {"agree": 2, "disagree": 0, "too_close_to_tell": 3}, "on_each_pair's_order": {"agree": 7, "disagree": 0, "too_close_to_tell": 3}}, "TASK against r²SCAN": {"on_each_member's_sign": {"agree": 2, "disagree": 0, "too_close_to_tell": 3}, "on_each_pair's_order": {"agree": 7, "disagree": 0, "too_close_to_tell": 3}, "mean_difference": 0.0036, "mean_absolute_difference_as_percent_of_the_mean_size": 15.0, "mean_absolute_difference_in_changes_between_members_as_percent_of_their_mean_size": 15.7}, "LAK against r²SCAN": {"on_each_member's_sign": {"agree": 2, "disagree": 0, "too_close_to_tell": 3}, "on_each_pair's_order": {"agree": 7, "disagree": 0, "too_close_to_tell": 3}, "mean_difference": -0.0062, "mean_absolute_difference_as_percent_of_the_mean_size": 25.8, "mean_absolute_difference_in_changes_between_members_as_percent_of_their_mean_size": 15.7}, "HSE06 against r²SCAN": {"on_each_member's_sign": {"agree": 1, "disagree": 0, "too_close_to_tell": 1}, "on_each_pair's_order": {"agree": 1, "disagree": 0}, "mean_difference": 0.0025, "mean_absolute_difference_as_percent_of_the_mean_size": 6.6, "mean_absolute_difference_in_changes_between_members_as_percent_of_their_mean_size": 7.6}}}, {"quantity": "the lattice's mean linear strain over the dopants' density, in Å³", "methods_and_checks": ["r²SCAN in VASP 6.6.1 (our patched build): the stress of an ordered supercell, relaxed at the undoped lattice, over the host's stiffness. Against measured lattices, for 17 dopants in Si, Ge, diamond, GaAs, GaSb and two oxides, the median error in the strain over the dopants' density was 0.25 Å³, or 9%, with every sign right, which passed our check. In those oxides, Nb's in SrTiO₃ was 1% too large, and Sn's in In₂O₃ 37% too small. It has no layered host."], "members": [{"member": "1.56% of the Ge sites (1.9×10²⁰ cm⁻³)", "r²SCAN": -9.38}, {"member": "2.08% of the Ge sites (2.5×10²⁰ cm⁻³)", "r²SCAN": -9.3}, {"member": "3.12% of the Ge sites (3.8×10²⁰ cm⁻³)", "r²SCAN": -9.01}, {"member": "6.25% of the Ge sites (7.5×10²⁰ cm⁻³)", "r²SCAN": -9.25}, {"member": "12.5% of the Ge sites (1.5×10²¹ cm⁻³)", "r²SCAN": -8.99}]}]}